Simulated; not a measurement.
{"formula": "MgCu5Ga7", "space_group": "Imm2", "property": "Bader charges", "method": {"name": "r²SCAN, with Bader's analysis of the density", "program": "our DFT code", "known_error": "In our tests on over 100 crystals, our DFT code's and VASP's mean charges of an element differed by 0.01 e in the median, and by about 0.3 e at most, in perchlorates, where our DFT code's match a calculation with all the electrons."}, "notes": ["Sites are numbered by element in the order of the structure's list, and are given only where an element's atoms differ by 0.05 e or more.", "A Bader charge is not an oxidation state: in a salt it's usually smaller, and in an alloy it also counts how the atoms share the space.", "Our own script averages the atoms' charges, and gives any maximum of the density on a bond between two like atoms of a non-metal or metalloid to those atoms.", "Electrons between the atoms, as in an electride, count as an atom's unless the density has a maximum there."], "structure": {"cell": {"a": 5.102, "b": 8.752, "c": 8.469}, "sites": [["Mg", "2a", 0, 0, 0], ["Cu", "2b", 0, 0.5, 0.2833], ["Cu", "8e", 0.2476, 0.2517, 0.7731], ["Ga", "2a", 0, 0, 0.3686], ["Ga", "2a", 0, 0, 0.6691], ["Ga", "2b", 0, 0.5, 0.7625], ["Ga", "4d", 0, 0.314, 0.5162], ["Ga", "4d", 0, 0.336, 0.0321]], "relaxed_in": "r²SCAN", "starting_structure": "a calculated one from the Alexandria database"}, "values": {"mean_charges_e": {"Mg": 1.62, "Cu": -0.25, "Ga": -0.06}, "charges_of_unlike_sites_e": {"Ga1": -0.04, "Ga2": -0.08, "Ga3": -0.05, "Ga4": -0.11, "Ga5": 0.0}, "mean_basin_volumes_Å3": {"Mg": 6.6, "Cu": 13.5, "Ga": 16.4}}, "ground_state": {"method": "r²SCAN", "program": "our DFT code", "energy_above_hull_meV_per_atom": 62, "magnetic_order": "none"}, "run_times": {"this_property": ["Our DFT code, r²SCAN single point with Bader charges (13 atoms, 500 k-points): 24 s on 16 vCPUs (AMD EPYC)."]}}